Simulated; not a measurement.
{"formula": "BaPbBr2F2", "space_group": "P4mm", "property": "refractive index and optical absorption", "method": {"name": "r²SCAN with spin–orbit coupling, by independent particles, with the shift that would give HSE06's gap without the coupling, and without excitons, local fields or phonons", "program": "dft", "known_error": "In our tests it missed 15 measured gaps of compounds of Tl, Pb or Bi by 0.4 eV on average, mostly too low, and eight refractive indices were 4% too high."}, "notes": ["Each transition is smeared by 0.1 eV, which limits how well an onset is placed.", "In our tests on five halides of Tl or Pb, HSE06's gap with the coupling was 0.4 to 1.0 eV narrower than the measured one.", "The remaining notes are on the crystal's structure and ground state.", "Without spin–orbit coupling, the gap in r²SCAN of a halide of Tl or Pb is typically about 10% too narrow.", "With spin–orbit coupling a gap in r²SCAN is usually too narrow, so it needn't be nearer the real one than the gap without."], "values": {"refractive_index_at_long_wavelengths": 2.01, "electronic_permittivity": 4.04, "refractive_index_at_589_nm": 2.08, "refractive_index_at_589_nm_by_polarisation": {"across c": 2.11, "along c": 2.02}, "birefringence_at_long_wavelengths": 0.073, "birefringence_at_589_nm": 0.088, "abbe_number": 19, "onset_of_direct_absorption_at_1_per_μm_eV": 3.9, "onset_above_band_gap_eV": 0.1, "onset_of_direct_absorption_at_10_per_μm_eV": 4.23, "direct_absorption_at_589_nm_per_μm": 0, "efficiency_of_an_ideal_solar_cell_0.5_μm_thick_by_direct_absorption_percent": 0.1}, "structure": {"cell": {"a": 4.368, "c": 7.506}, "sites": [["Ba", "1a", 0, 0, 0], ["Pb", "1b", 0.5, 0.5, 0.383], ["Br", "1a", 0, 0, 0.5318], ["Br", "1b", 0.5, 0.5, 0.83], ["F", "2c", 0.5, 0, 0.1971]], "relaxed_in": "r²SCAN", "starting_structure": "a calculated one from the Open Quantum Materials Database"}, "ground_state": {"method": "r²SCAN", "program": "dft", "energy_above_hull_meV_per_atom": 15, "magnetic_order": "none"}, "notes_on_the_results": {"notes": ["Every transition is moved up by 0.59 eV, which without the coupling would make the least direct gap 4.39 eV, as in HSE06. The coupling narrows r²SCAN's least direct gap by 0.52 eV, to 3.28 eV, which the shift makes 3.87 eV. It narrows r²SCAN's band gap by 0.51 eV, and the same change turns the 4.31 eV in HSE06 into 3.80 eV.", "Some polarisation reaches 1 per μm at 3.87 eV, and at 3.98 eV all of them do, a spread of 0.11 eV. By axis, it is first reached at 3.98 eV across c and 3.87 eV along c.", "Up to 11 eV, the mean ε₂, smoothed by 0.1 eV, has peaks of 4.5 at 4.7 eV, 4.2 at 6.5 eV and 4.4 at 8.4 eV.", "Without the coupling, by the same functional and shift, absorption would reach 1 per μm at 4.41 eV, which is 0.10 eV above its band gap of 4.31 eV; the spread between polarisations would be 0.23 eV; the index at 589 nm would be 2.03; the Abbe number would be 24.5; a film's efficiency would be 0.0%."]}, "run_times": {"this_property": ["r²SCAN single point, 2 runs (6 atoms): 6 s (64 k-points) and 9 s (294 k-points) on 4 vCPUs (Intel Xeon).", "HSE06 single point with band energies (6 atoms, 75 k-points, bands at 6 k-points): 10 s on 16 vCPUs (Intel Xeon).", "r²SCAN+SOC single point with band energies (6 atoms, 64 k-points, with a search for the band edges over many further k-points): 4 s on 16 vCPUs (AMD EPYC).", "r²SCAN+SOC single point with independent-particle optics (6 atoms, 144 k-points, 18,000-point k-mesh for the optics, 116 bands): 11 min on 16 vCPUs (Intel Xeon).", "r²SCAN single point with independent-particle optics (6 atoms, 144 k-points, 18,000-point k-mesh for the optics, 58 bands): 58 s on 16 vCPUs (AMD EPYC).", "r²SCAN single point with independent-particle optics (6 atoms, 128 k-points, 58 bands, k·p interpolation between the k-points): 26 s on 4 vCPUs (Intel Xeon).", "Together these used 3.2 vCPU-hours."]}}